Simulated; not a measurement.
{"step": "CH3CH(CH3)OH* → CH3CH(CH2)OH* + H*", "covered_by": "cymene*, 1 in the cell, or 0.6 a nm²", "abbreviations": {"cymene": "p-cymene, C10H14"}, "face": "Ru(0001)", "about": "Part of a network of reactions for the thermal atomic layer deposition of Ru on itself. The slab was cut from the crystal at rev-vdW-DF2's lattice (a = 2.711, c = 4.276 Å), and is 6.4 Å thick, with its lowest 50% of atoms held. In rev-vdW-DF2's tests of this slab with Cl, CO and an adatom, a finer k-mesh than the energies' moved an energy of adsorption by up to 0.01 eV (0.5%), a wider cell (where the site was the same) by 0.01 eV (0.6%), and more held layers by 0.07 eV (3.3%), where the percentages are of those energies' mean size.", "method": "Plane-wave PAW DFT in our DFT code. rev-vdW-DF2 made the structures and vibrations, from starts that learned potentials proposed, and r²SCAN+rVV10, optB88-vdW and RPBE are single points on those structures. optB88-vdW is close kin to rev-vdW-DF2, so their agreement shows little. RPBE has no dispersion, so it binds large fragments too weakly, to the slab and to each other. A star marks what is adsorbed. Energies are electronic, with no zero-point energy unless they say so. PET-MAD ran with D3 dispersion. The slab is Ru100, with its lowest 50 atoms held, in a cell of 1.59 nm² by 25 Å, with a dipole correction. Its k-mesh is 2×2 shifted for structures and 3×3 shifted for energies, which are extrapolated from a Gaussian smearing of 0.2 eV. Each energy had a search for lower electronic states. rev-vdW-DF2's also tested for a magnet, and the other methods have spin only where it found one. In a bond or a structure the slab's atoms are marked (s) and the layer's (l), and z is from the slab's highest atom under the layer alone. Atoms count as bonded within 1.22 times the sum of their covalent radii plus 0.1 Å, and hollows of different stacking aren't told apart. Wavenumbers are with the slab held still, so by the reduced mass the stretch of a bond to one of its atoms is too low, by up to about half where that atom is much the lighter. The layer is held still too, so the stretch of a heavy atom's bond to one of its light atoms can be several times too low. The layer's copies are spectators, and whatever the equation names is added to them. Every structure has that same count, which stay whole on the slab but are arranged anew, and its energy is taken against the layer alone, as its own search arranged it, which needn't be the lowest way. What is added can squeeze the spectators into the rest of a small cell, which can cost more than on a wide face at this coverage. Only a metal atom that is added, bare or in a complex, may bond to spectators, and not if one of its ligands is their like. Any other bond to one counts as another species, and so as another step. Whether such a layer would form, or last at a process's temperature, isn't tested here. Each reactant and product is at its lowest found, in a cell of its own with the whole layer.", "the_layer_alone_in_rev-vdW-DF2": {"copies_by_their_bonds": {"C to 1 Ru (×5); H to 1 Ru": 1}}, "search": "The learned potential PET-MAD began 18 scans and 40 guesses with the bonds half made, tried tops in 64 further arrangements of the spectators, and refined the lowest. DFT tried 3 of its lowest paths, and a lower one may exist. Moves between sites, of the spectators too, are taken to be faster than the step.", "known_errors": ["Against 15 barriers of small molecules on Ru, Rh, Ir and NiAl, derived from measurements (three are those of functionals that match molecular beams, one of them RPBE), the mean absolute error was 0.41 eV (46% of the mean size) in rev-vdW-DF2, 0.50 (55%) in r²SCAN+rVV10, 0.35 (39%) in optB88-vdW and 0.16 (18%) in RPBE. On average rev-vdW-DF2 put the 7 from the gas 0.56 eV (77%) too low, the 5 splittings on the surface 0.29 eV (31%) too low and the 3 recombinations 0.28 eV (22%) too high. In rev-vdW-DF2, 29 differences between them of over 0.2 eV (0.87 on average) were 58% off, and 86% had the right sign. So rev-vdW-DF2 missed our pass mark (0.2 eV and 25%, with differences under 50% off and 85% right in sign). RPBE met it. Trends between faces are barely tested. No measured case had a halogen, a precursor or a large ligand, or was on Mo or a silicide.", "That check is of clean faces. Among spectators only two values were checked, water's binding among O on Ru and CO's barrier to burning among O on Rh (with 0.44 of a layer, against the measured 0.5), and the mean absolute error was 0.18 eV (20% of the mean size) in rev-vdW-DF2, 0.33 (37%) in r²SCAN+rVV10, 0.18 (21%) in optB88-vdW and 0.27 (30%) in RPBE. These are too few for a pass.", "A lower arrangement may exist. A fragment that is no step's reactant has seldom had such a start.", "Of 161 random states and tops on covered faces, a search twice as long from another seed found one lower by over 0.1 eV for 29 (18%), by 1.12 eV at most, and only a higher one for 25. It found one for 1 of the 2 that had none.", "In 14 random cases with no spin in the narrower cells, VASP's r²SCAN+rVV10 gave the saddles' heights over their two ends within 0.008 eV of this program's on average (1.0% of their mean size), and 0.04 eV at worst."], "outcome": "The top is a saddle that was converged on DFT's forces, with a negative curvature along its mode. DFT relaxations from its two sides gave the structures before and after it. Those could stop at 0.05 eV/Å, so either may be a shelf and no true minimum.", "top_above_the_reactants_eV": {"covered": {"rev-vdW-DF2": 0.69, "r²SCAN+rVV10": 0.67, "optB88-vdW": 0.8, "RPBE": 1.0, "range": "0.33 eV, 42% of their mean size (0.13 eV without RPBE)"}, "clean": {"rev-vdW-DF2": 0.6, "r²SCAN+rVV10": 0.57, "optB88-vdW": 0.71, "RPBE": 0.86}}, "top_above_the_free_molecule_eV": {"covered": {"rev-vdW-DF2": -0.16, "r²SCAN+rVV10": -0.36, "optB88-vdW": -0.14, "RPBE": 1.1, "range": "1.46 eV, 332% of their mean size (0.22 eV without RPBE)", "signs": "differ, but only by RPBE's"}, "clean": {"rev-vdW-DF2": -0.31, "r²SCAN+rVV10": -0.54, "optB88-vdW": -0.25, "RPBE": 0.84}}, "rise_of_the_top_from_the_clean_face_eV": {"rev-vdW-DF2": 0.16, "r²SCAN+rVV10": 0.18, "optB88-vdW": 0.12, "RPBE": 0.26, "range": "0.14 eV, 78% of their mean size (0.06 eV without RPBE)", "signs": "agree"}, "rates": {"about": "By transition-state theory, at kT/h over the highest in free energy of the top and the two sides, with no tunnelling, diffusion or count of equivalent paths. Where two fragments meet, a constant is per site, and is to be multiplied by both coverages. The adsorbate's atoms vibrate harmonically on a rigid slab, with imaginary modes and those under 50 cm⁻¹ raised to that, which understates the entropy of what is loosely bound. They leave out the layer's own vibrations and the entropy of its arrangements. The products apart have no energy here, so no rise to them is counted.", "°C": [200, 300, 400], "forward": {"rev-vdW-DF2_zero_point_change_to_the_top_eV": -0.15, "rev-vdW-DF2_prefactor_over_the_top_at_300_°C_per_s": "1.0e+12", "log10_rate_constant_per_s": {"rev-vdW-DF2": [6.2, 7.3, 8.0], "r²SCAN+rVV10": [6.5, 7.5, 8.2], "optB88-vdW": [5.0, 6.3, 7.2], "RPBE": [3.0, 4.6, 5.7], "range": [3.5, 2.9, 2.5], "range_without_RPBE": [1.5, 1.2, 1.0]}}, "from_the_gas": {"about": "Of an ideal gas that is trapped at every collision, and then either leaves or takes this step, on 15 sites a nm². It assumes a free way to where the path begins, which may be a ready hole in the layer, so the real chance may be orders of magnitude lower.", "collisions_per_site_and_s_at_10_Pa": [10000.0, 9500.0, 8700.0], "log10_chance_per_collision_if_the_way_in_is_free": {"rev-vdW-DF2": [-1.9, -2.3, -2.5], "r²SCAN+rVV10": [-0.2, -0.6, -1.0], "optB88-vdW": [-2.1, -2.5, -2.7], "RPBE": [-15.3, -13.4, -12.0], "range": [15.1, 12.8, 11.0], "range_without_RPBE": [1.9, 1.9, 1.7]}}}, "in_rev-vdW-DF2": {"apart": {"CH3CH(CH3)OH*": "O to 1 Ru", "H*": "H to 3 Ru"}, "along_the_path": {"before": {"eV_against_the_top_on_the_structures_mesh": -0.69, "parting_C7–H9_Å": 1.1, "bonded": "O to 1 Ru"}, "top": {"eV_against_the_top_on_the_structures_mesh": 0.0, "parting_C7–H9_Å": 1.5, "bonded": "C to 1 Ru; H to 1 Ru; O to 1 Ru"}, "after": {"eV_against_the_top_on_the_structures_mesh": -0.66, "parting_C7–H9_Å": 2.71, "bonded": "C to 1 Ru; H to 3 Ru; O to 1 Ru"}}, "at_the_top": {"bonds_to_the_slab_Å": {"C7–Ru(s)": [2.32], "H9–Ru(s)": [1.7], "O11–Ru(s)": [2.24]}, "own_bonds_Å": {"C1–C5": 1.52, "C5–C7": 1.51, "C5–O11": 1.46}, "bader_charge_e": -0.15, "bader_charges_e": {"C1": 0.02, "C5": 0.43, "C7": -0.16, "O11": -1.05}, "work_function_eV": {"the_layer_alone": 4.25, "with_it": 3.81}, "wavenumbers_cm-1": "963i 49 93 129 153 191 233 259 367 418 457 523 553 707 808 900 955 1021 1057 1101 1138 1215 1297 1331 1354 1383 1436 1438 1736 2748 2938 2952 2988 3005 3018 3498", "to_the_nearest_spectators_Å": ["H8–H(l) 2.31"], "structure_Å": "C1 0.00 0.00 4.31; H2 -0.89 0.51 4.70; H3 0.07 -0.99 4.78; H4 0.89 0.57 4.59; C5 -0.09 -0.15 2.80; H6 0.83 -0.66 2.42; C7 -1.32 -0.89 2.33; H8 -2.22 -0.27 2.41; H9 -0.89 -1.93 1.33; H10 -1.50 -1.76 2.98; O11 -0.12 1.19 2.20; H12 0.73 1.64 2.37; Ru(s) -1.49 -1.04 0.02; Ru(s) -0.13 1.32 -0.04; H(l) -2.98 1.91 2.60"}}, "notes": ["Some of the clean face's values are from a cell of another width.", "In RPBE the reactant lies above the free molecule at this structure, so barriers and rates from that state mean little there."], "doubts": ["The barrier to getting through the layer from the gas has no estimate here, and may be what limits this step."], "run_times": ["a search for a fragment's layers with the learned potential PET-MAD (244 atoms): 3,726 s on 16 vCPUs (AMD EPYC).", "anneals by molecular dynamics, and relaxations with a learned potential, and not DFT (124 atoms): 136 s on one shared H100.", "relaxations with a learned potential, and not DFT (124 atoms): 2 s on one shared H100.", "rev-vdW-DF2 relaxation of a slab in our DFT code, 5 runs (124 atoms): 252 to 509 s each on 16 vCPUs (AMD EPYC).", "a run of our DFT code that needed more memory (124 atoms): 637 s on 16 vCPUs (AMD EPYC).", "rev-vdW-DF2 single point on a slab in our DFT code, with a search for lower electronic states (124 atoms): 344 s on 32 vCPUs (AMD EPYC).", "a search for a fragment's poses with the learned potential PET-MAD (112 atoms): 652 s on 16 vCPUs (Intel Xeon).", "a search for a step's saddles with the learned potential PET-MAD, 2 runs (112 to 136 atoms): 778 to 2,455 s each on 16 vCPUs (AMD EPYC, Intel Xeon).", "a search for a fragment's poses among spectators with the learned potential PET-MAD (136 atoms): 696 s on 16 vCPUs (AMD EPYC).", "rev-vdW-DF2 search for a saddle and its ends in our DFT code, with the learned potential PET-MAD choosing the steps (136 atoms): 2,710 s on 16 vCPUs (AMD EPYC).", "r²SCAN+rVV10 single point on a slab in our DFT code, with a search for lower electronic states, 2 runs (124 to 136 atoms): 345 to 493 s each on 16 vCPUs (AMD EPYC, Intel Xeon).", "optB88-vdW single point on a slab in our DFT code, with a search for lower electronic states, 2 runs (124 to 136 atoms): 95 to 115 s each on 16 vCPUs (AMD EPYC).", "RPBE single point on a slab in our DFT code, with a search for lower electronic states, 2 runs (124 to 136 atoms): 77 to 259 s each on 16 vCPUs (AMD EPYC, Intel Xeon).", "rev-vdW-DF2 single point on a slab in our DFT code, with a search for lower electronic states, 2 runs (124 to 136 atoms): 85 to 2,016 s each on 16 vCPUs (AMD EPYC, Intel Xeon).", "rev-vdW-DF2 force constants of an adsorbate by finite differences in our DFT code, 2 runs (136 atoms): 1,402 to 1,667 s each on 16 vCPUs (AMD EPYC, Intel Xeon)."]}